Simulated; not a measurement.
{"formula": "Th6RuSn2", "space_group": "P-62m", "property": "Mössbauer parameters", "of": {"nucleus": "119Sn"}, "method": {"name": "r²SCAN", "program": "dft", "known_error": "In our tests its isomer shifts missed 27 measured ones by 0.12 mm/s on average, and its splittings were typically a quarter off, and too large for tin(II)."}, "notes": ["The parameters are for atoms at rest. Velocities are for the γ ray of 23.87 keV. The splitting has the sign of eQVzz, for the excited level's tabulated quadrupole moment Q of −132 mb (Stone, IAEA, INDC(NDS)-0833, 2021).", "The isomer shift is against CaSnO₃ or SnO₂, from the density at the nucleus by a straight line that is fitted to the measured shifts of 27 sites. How well it ranks similar crystals hasn't been tested.", "Spin–orbit coupling is left out, which can move the gradients at and beside Th and Sn. In our tests it moved some heavy elements' by next to nothing, and Bi's in Bi₂Se₃ by over half."], "values": {"sites": {"Sn": {"isomer_shift_mm_per_s": 1.86, "quadrupole_splitting_mm_per_s": -0.34, "Vzz_1e21_V_per_m2": 4.11, "asymmetry": 0, "Vzz_axis": "along c"}}}, "structure": {"cell": {"a": 8.677, "c": 4.016}, "sites": [["Th", "3f", 0.4087, 0, 0], ["Th", "3g", 0.7571, 0, 0.5], ["Ru", "1a", 0, 0, 0], ["Sn", "2d", "1/3", "2/3", 0.5]], "relaxed_in": "r²SCAN", "starting_structure": "a calculated one from the Alexandria database"}, "ground_state": {"method": "r²SCAN", "program": "dft", "energy_above_hull_meV_per_atom": 13, "magnetic_order": "none"}, "notes_on_the_results": {"notes": ["By Löwdin's projections, Sn's valence shell holds 1.31 s and 2.92 p electrons, of which the p orbital along the axis of Vzz holds 0.95 electrons, and the two across it 0.98 each on average. These counts move charge from anions to cations, so they compare only between sites with like neighbours, and to about 0.03 electron. In our tests an imbalance of under 0.2 electron followed the gradient poorly. In a few test crystals an s electron was worth about +3.6 mm/s of shift, and a p electron −0.4."]}, "run_times": {"this_property": ["r²SCAN single point with electric field gradients (9 atoms, 2,000 k-points): 33 s on 16 vCPUs (Intel Xeon).", "r²SCAN single point with electric field gradients (9 atoms, 1,024 k-points): 77 s on 4 vCPUs (Intel Xeon).", "r²SCAN single point (9 atoms, 432 k-points): 60 s on 4 vCPUs (Intel Xeon).", "Together these used 18 vCPU-minutes."]}}